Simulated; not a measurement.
{"formula": "Mn2FeAlO6", "space_group": "P1", "property": "relaxed structure and formation energy", "method": {"name": "r²SCAN+U (U = 1.7 eV on Mn and 2.5 eV on Fe)", "program": "dft", "known_error": "On oxides and halides with a U in our tests, it missed measured formation enthalpies by 0.03 eV per atom and volumes by 1% on average. Its competing phases and elements may have used one too. Put on one zero, their energies agreed within 0.13 meV per atom in nine of ten, but about one magnetic run in fifty ended in another state."}, "notes": ["A learned potential took the relaxation's first steps, and DFT finished it. No distortion of lower symmetry was looked for, except any that an order of spins or orbitals brings, so the crystal may be unstable against one.", "The hull is built from a list of measured and predicted phases of these elements, in the same method. Most of those were relaxed by a learned potential and then loosely by DFT, which in a few left the potential's cell as it was.", "The energies of the metals with a U, and of O₂, F₂ and Cl₂, each have a shift that is fitted to measured formation enthalpies.", "A label such as Mn1 counts that element's sites, in the structure's order.", "The formation energy is relative to Mn's fitted energy, Fe's fitted energy, fcc Al and O₂'s fitted energy.", "Our list of phases has no other structure of this formula, so none was compared.", "In our tests on oxides, the gap in r²SCAN with a U missed measured ones by 0.5 eV on average, and was about as often too wide as too narrow.", "r²SCAN+U can choose the wrong magnetic order, or give one to a crystal that really has none."], "caution": "Some of these results are doubtful; see the notes after them.", "structure": {"cell": {"a": 4.959, "b": 5.019, "c": 5.295, "alpha": 64.91, "beta": 62.47, "gamma": 60.37}, "sites": [["Mn", "1a", 0, 0, 0], ["Mn", "1a", 0.5028, 0.5009, 0.4863], ["Fe", "1a", 0.7117, 0.7158, 0.8729], ["Al", "1a", 0.1971, 0.2043, 0.3928], ["O", "1a", 0.1113, 0.4195, 0.6695], ["O", "1a", 0.2864, 0.9336, 0.1867], ["O", "1a", 0.401, 0.8108, 0.6867], ["O", "1a", 0.5812, 0.29, 0.2014], ["O", "1a", 0.8166, 0.0947, 0.6999], ["O", "1a", 0.9038, 0.5673, 0.2156]], "relaxed_in": "r²SCAN+U (U = 1.7 eV on Mn and 2.5 eV on Fe)", "before_relaxation": {"source": "a calculated one from the Alexandria database", "space_group": "P1", "cell": {"a": 5.048, "b": 5.082, "c": 5.369, "alpha": 64.49, "beta": 62.26, "gamma": 60.46}, "sites": [["Mn", "1a", 0, 0, 0], ["Mn", "1a", 0.4999, 0.5002, 0.4876], ["Fe", "1a", 0.7079, 0.7099, 0.8775], ["Al", "1a", 0.1944, 0.205, 0.3911], ["O", "1a", 0.1034, 0.4197, 0.6677], ["O", "1a", 0.2892, 0.9352, 0.1843], ["O", "1a", 0.4037, 0.8127, 0.6846], ["O", "1a", 0.5761, 0.2966, 0.1987], ["O", "1a", 0.8215, 0.0881, 0.6992], ["O", "1a", 0.9043, 0.5676, 0.2099]]}}, "values": {"formation_energy_eV_per_atom": -2.234, "energy_above_hull_meV_per_atom": 50, "band_gap_eV": 0.43, "gap_is_direct": false, "least_direct_gap_eV": 0.45, "density_g_per_cm3": 4.88, "volume_Å3_per_atom": 9.83, "magnetic_order": "ferrimagnetic", "kind_of_order_is_decided_in_this_method": true, "net_moment_μB_per_formula_unit": 3.0, "dimensions_of_bonding": 3, "is_polar": true, "nearest_neighbours_Å": {"Al–O": 1.86, "Mn–O": 1.89, "Fe–O": 1.94}, "neighbours": {"Mn1": "6 O at 1.91 to 2.22 Å [MnO₆ octahedron, uneven bonds, angles 76 to 102°]", "Mn2": "6 O at 1.89 to 2.18 Å [MnO₆ octahedron, uneven bonds, angles 81 to 102°]", "Fe": "6 O at 1.94 to 2.28 Å [FeO₆ octahedron, uneven bonds, angles 73 to 103°]", "Al": "6 O at 1.86 to 2.05 Å [AlO₆ octahedron, uneven bonds, angles 76 to 102°]", "O1 and O2": "2 Mn (1 at 1.89 to 1.91 and 1 at 2.18 to 2.22 Å), 1 Fe at 1.94 to 2.10 Å and 1 Al at 1.86 to 1.95 Å", "O3, O5 and O6": "1 Fe at 1.95 to 2.12 Å, 2 Mn at 1.93 to 2.16 Å and 1 Al at 1.87 to 2.05 Å", "O4": "1 Al at 1.87 Å, 2 Mn at 1.96 and 1.99 Å and 1 Fe at 2.28 Å"}, "shortest_distances_of_other_pairs_Å": {"Mn–Al": 2.76, "Mn–Fe": 2.79, "Mn–Mn": 3.54, "Fe–Al": 3.55}, "lowest_mixture_of_other_formulas": [{"formula": "Mn2O3", "space_group": "Pbca", "share_of_atoms": 0.5, "formation_energy_eV_per_atom": -2.018, "structure_is_from": "the Materials Project"}, {"formula": "Al2O3", "space_group": "R-3c", "share_of_atoms": 0.25, "formation_energy_eV_per_atom": -3.397, "structure_is_from": "the Materials Project"}, {"formula": "Fe2O3", "space_group": "R-3c", "share_of_atoms": 0.25, "formation_energy_eV_per_atom": -1.703, "structure_is_from": "the Materials Project"}], "energy_above_that_mixture_meV_per_atom": 50}, "notes_on_the_results": {"notes": ["Through its 6 O, Mn1 shares a face with 1 Al, edges with 3 Fe, and corners with 6 Mn (Mn–O–Mn 127 to 135°) and 3 Al. Through its 6 O, Mn2 shares a face with 1 Fe, edges with 3 Al, and corners with 6 Mn (Mn–O–Mn 127 to 135°) and 3 Fe. Through its 6 O, Fe shares a face with 1 Mn, edges with 3 Mn, and corners with 3 Mn and 6 Al. Through its 6 O, Al shares a face with 1 Mn, edges with 3 Mn, and corners with 3 Mn and 6 Fe.", "Occupations of the d shells' natural orbitals, out of 1 for each spin, with U = 2.5 eV on Fe and 1.7 eV on Mn: Mn1, majority 0.99 × 3, 0.97, 0.52 and minority 0.23, 0.14, 0.08, 0.06, 0.05; Mn2, majority 0.99 × 3, 0.95, 0.49 and minority 0.24, 0.16, 0.08, 0.07, 0.06; Fe, majority 1.00 × 3, 0.99 × 2 and minority 0.26, 0.25, 0.12, 0.10, 0.09.", "The electrons with a U may settle in several states, and this is the lowest that a search found in this cell.", "The band gap is indirect, from a point near k = (−0.27, 0.31, 0.27) to a point near k = (0.63, 0.28, 0.34). At their nearest, the two edges' k-points lie 0.21 Å⁻¹ apart. Both edges of the gap belong to the majority spin. The least direct gap within one spin lies at a point near k = (0.64, 0.3, 0.33). Here k is in the reciprocal axes of the conventional cell."]}, "run_times": {"relaxation_and_ground_state": ["The learned potential PET-OMat, first guess at the structure, which DFT may not use (10 atoms): 8 s on 4 vCPUs (Intel Xeon).", "r²SCAN+U single point, 5 runs (10 atoms, spin-polarised): from 12 s (60 k-points, light settings) to 27 s (5×5×5 k-mesh) on 4 vCPUs (AMD EPYC), summing to 99 s.", "r²SCAN+U single point, 40 runs (spin-polarised): from 9 s (10 atoms, 210 k-points, light settings) to 33 s (10 atoms, 384 k-points) on 16 vCPUs (AMD EPYC), summing to 11 min.", "r²SCAN+U search for the lowest filling of the orbitals, 2 runs (10 atoms, 3×3×3 k-mesh, spin-polarised, light settings): 12 to 28 s each on 4 vCPUs (AMD EPYC).", "r²SCAN+U relaxation, 4 runs (spin-polarised): from 30 s (10 atoms, 210 k-points, 7 steps) to 43 s (20 atoms, 108 k-points, 8 steps) on 16 vCPUs (AMD EPYC), summing to 2.5 min.", "r²SCAN+U single point with band energies, 3 runs (10 atoms, 448 k-points, spin-polarised): from 23 s (bands at 30 k-points) to 42 s (bands at 657 k-points) on 16 vCPUs (AMD EPYC), summing to 91 s.", "Together these used 4.1 vCPU-hours."]}}